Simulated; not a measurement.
{"subject": "A step of wet etching: the Sn–O bond of Sn(OH)₂F–OSn(OH)₃, attacked in water by OH⁻, with 3 further water molecules", "context": "The cluster is a free molecule that stands for one site of SnO₂, with no lattice to hold it. A metal starts with at most four neighbours here, fewer than it has in many solids, and so may react far more easily than its film. Its levels include its uptake of water, which is taken to be fast, so they aren't like for like with a nonmetal's. It can take up only the case's own few waters, which it shares with any second metal, so it may still have too few. The etchant is met in TMAH, KOH and ammonia baths. Clusters and etchants are crossed systematically, so this needn't be a workable etch, and one step's rate isn't a film's etch rate.", "cluster_smiles": "[OH][Sn]([OH])([OH])[O:2][Sn:1]([OH])([OH])[F]", "etchant_smiles": "[OH-:3]", "numbered_atoms": "1 is the centre, 2 leaves it, and 3 or an atom like it attacks. Protons on N, O, S and halogens are free to move, so the names are of the starting forms.", "total_charge": -1, "method": {"search": "A learned potential (OrbMol-v2), with a correction for the solvent that we fitted to DFT, searched at random for the complexes, intermediates and saddles, with protons passing directly or by way of the other molecules. It kept only paths on which the named etchant breaks the named bond, though a water may bind the centre too, and which leave the cluster's other bonds whole. So an attack by another of the molecules, on another bond or on a capping group may be faster. It also left out structures with a further bridge to a metal, which can be much lower. Most of that search ran on a quicker network that we taught to copy the potential, which then refined the lowest. A second search tried more of the waters on each metal, and other ways of sharing them and their protons, at the minima and saddles of the likelier paths, and a third did so again at those that then seemed to decide the barrier. DFT converged those that seemed clearly lower, and ωB97M-V chose among them. B3LYP-D4 binds each of a metal's ligands about 10 kJ/mol more weakly than ωB97M-V. That, and its liking for H₃O⁺, were then allowed for in choosing those forms, the paths and the side wells. All structures are closed shells, so no path by way of radicals, or of the solid's own electrons and holes, was searched.", "structures_and_vibrations": "B3LYP-D4 in PySCF, in a C-PCM continuum of water with SMD's radii (but at least 2 Å for metals), then converged the lowest candidates, followed each saddle downhill to both its ends by relaxations in short steps, and gave the vibrations, by differences of its forces. Its basis is def2-SVP on H to F, and def2-TZVP on heavier atoms without the main groups' f functions, with diffuse functions on N, chalcogens and halogens. Every structure, vibration and energy here is from DFT or beyond. ", "energies": "Final energies are single points by PySCF, in the def2-TZVPD basis with density fitting, in SMD's continuum of water at 25 °C, with SMD18's radii for Br and I and at least 2 Å for each metal. Elements past Kr have def2's scalar-relativistic core potentials, and there is no other relativity, no spin–orbit coupling and no counterpoise correction. The second continuum is C-PCM, with 1.2 times the van der Waals radii (1.32 Å for H, and at least 2.4 Å for metals) and no surface tensions. The values in a vacuum are on the same structures. There most ions with two or more negative charges don't bind their last electrons, which only the basis holds in. CCSD(T) is a composite estimate of its basis limit in a vacuum, with ωB97M-V's solvation energy added: Hartree–Fock in quadruple zeta, MP2's correlation extrapolated from triple and quadruple zeta (both by PySCF), and Psi4's DLPNO-CCSD(T) less its local MP2 in triple zeta, with its normal cut-offs, but for a tight one on pairs and looser ones on triples. The bases are jun-cc-pV(n+d)Z for H, B to F and Al to Cl, cc-pwCVnZ for the d block, and aug-cc-pwCVnZ less its highest diffuse shell for the heavier p block, with core potentials from Cu on. The d block's outer cores and the heavier p block's d shells are correlated, and other cores are frozen. On 14 small reactions of ours, the local approximation was 0.014 eV (0.6% of their mean size) from canonical CCSD(T) on average, and at most 0.04 eV (3%), and bound every complex a little too weakly.", "charges_and_bond_orders": "Charges, Wiberg's bond orders (both in intrinsic atomic orbitals) and frontier levels are ωB97M-V's in SMD. Atoms are numbered by their lines in that point's own structure, and angles are in degrees.", "free_energies": "A free energy adds to each method's energy the zero-point and thermal terms of a rigid rotor and harmonic oscillator, with Grimme's free-rotor entropy for soft modes, at 1 mol/L. Each state is the lowest arrangement that was found for it, with no symmetry number or entropy of conformers, so values are for one bond. Changes of conformer and of hydrogen bonds, the moves of protons away from an intermediate's centre or within the reactants' and products' complexes, and a metal's uptake of water are all taken to be fast.", "barriers_and_rates": "The barrier is the largest rise in free energy along the path, from the separate reactants, their complex, or any intermediate that is reached before that rise's top. B3LYP-D4, with estimated thermal terms, judges which minima off the path are so reached. But where such a minimum seemed deep enough to raise the barrier, and its way in lay within about 30 kJ/mol of that top, ωB97M-V at 25 °C settles it for all methods. Every method's barrier is along the path that is lowest by ωB97M-V, which needn't be its own lowest. Rates are Eyring's, with no tunnelling or recrossing. The continuum is that of pure water at 25 °C at every temperature, which is a rough stand-in for a hot or concentrated bath, and its own entropy is counted in the energy. Bringing molecules together costs a gas's entropy here, so a barrier from the separate reactants probably grows too fast with temperature, by roughly 15 kJ/mol in 100 K, and these rates give no reliable activation energy."}, "known_errors": "These calculations missed their check against measurements, in every method. On 31 measured rates of molecules in water, ωB97M-V's barriers are 13 kJ/mol (17%) off on average, which is over a hundredfold in rate. It orders 49 of 53 clearly different pairs of molecules' rates rightly, but its differences are about as far off as the measured ones are large. Against 19 etch rates of Si, Ge and their compounds, each taken as one site's barrier, it's 27 kJ/mol (30%) off, and orders only 16 of 21 clear pairs rightly, so it doesn't predict selectivities. Its 22 activation energies are 30 kJ/mol (51%) too low on average. No molecule tested an oxidation, fluoride's attack on Si, or any bond of Si or Ge but Si–O, and nothing tested HfO₂, ZrO₂, a low-k film or any III–V compound but AlN. For metals, ωB97M-V's barriers are 15 kJ/mol (29%) too low on average for eight exchanges on dissolved Al and Ga. Against nine etch rates of metals' oxides they are 44 (54%) too low, and order only 8 of 14 clear pairs rightly. Water's own path also runs in such a bath, so a barrier above water's doesn't mean that this etchant slows the step. In our own tests, three new searches in place of the one, with an earlier and less thorough way of following them up, moved 102 barriers by 4 kJ/mol (6%) on average, 13 of them by over 10, and by at most 26. Converging and vibrating the structures again in a triple-zeta basis on every atom moved 21 smaller cases' barriers by 1.2 kJ/mol (1.4%) on average, and by at most 4. The forces leave out the grid's response. Adding it, on a finer grid, moved 34 structures' free energies by 0.3 kJ/mol on average (0.4% of a typical barrier), and by at most 3.", "separate_reactants": {"about": "The zero of every level is the cluster alone at 1 mol/L, and the etchant together with its waters at 1 mol/L, each in the continuum. Its metal has taken up no more water there, so the other levels include any that it then binds.", "cluster": {"centre": "Sn6", "centre's_charge": 2.08, "centre's_neighbours": [{"atoms": "Sn6–O5", "group": "O(Sn), which leaves", "length_ang": 1.966, "bond_order": 0.71, "charge": -1.02, "hydrogen_bonds_accepted": 0}, {"atoms": "Sn6–O7", "group": "OH", "length_ang": 1.97, "bond_order": 0.73, "charge": -0.92, "hydrogen_bonds_accepted": 0, "angle_from_the_leaving_atom": 111}, {"atoms": "Sn6–O8", "group": "OH", "length_ang": 1.966, "bond_order": 0.74, "charge": -0.9, "hydrogen_bonds_accepted": 0, "angle_from_the_leaving_atom": 115}, {"atoms": "Sn6–F9", "group": "F", "length_ang": 1.958, "bond_order": 0.55, "charge": -0.64, "hydrogen_bonds_accepted": 0, "angle_from_the_leaving_atom": 106}], "highest_filled_eV": -11.564, "lowest_empty_eV": -0.75}, "etchant_with_its_waters": {"molecules": "OH⁻ + 3 H₂O", "highest_filled_eV": -9.85}}, "mechanism": "hydrolysis, in which the metal's uptake of water isn't counted as a step of its own", "lowest_path_found": [{"point": "the reactants' complex", "molecules": "Sn₂H₁₂O₁₀F⁻", "free_energy_at_25_C_kJ_per_mol": {"ωB97M-V": -178.6, "PBE0-D3(BJ)": -152.3, "r²SCAN-D4": -184.4, "LC-ωPBE-D3(BJ)": -169.7, "ωB97M-V in C-PCM": -200.0}, "energy_without_thermal_terms_by_ωB97M-V_kJ_per_mol": -267.4, "centre": "Sn6", "centre's_charge": 1.99, "centre's_neighbours": [{"atoms": "Sn6–O5", "group": "OH(Sn), which leaves", "length_ang": 2.132, "bond_order": 0.41, "charge": -0.86, "hydrogen_bonds_accepted": 0}, {"atoms": "Sn6–O7", "group": "OH", "length_ang": 2.055, "bond_order": 0.52, "charge": -0.89, "hydrogen_bonds_accepted": 1, "angle_from_the_leaving_atom": 86}, {"atoms": "Sn6–O8", "group": "OH", "length_ang": 2.031, "bond_order": 0.59, "charge": -0.97, "hydrogen_bonds_accepted": 0, "angle_from_the_leaving_atom": 175}, {"atoms": "Sn6–F9", "group": "F", "length_ang": 2.026, "bond_order": 0.45, "charge": -0.69, "hydrogen_bonds_accepted": 0, "angle_from_the_leaving_atom": 87}, {"atoms": "Sn6–O10", "group": "OH₂", "length_ang": 2.213, "bond_order": 0.32, "charge": -0.75, "hydrogen_bonds_accepted": 0, "angle_from_the_leaving_atom": 85}, {"atoms": "Sn6–O12", "group": "OH", "length_ang": 2.033, "bond_order": 0.59, "charge": -0.97, "hydrogen_bonds_accepted": 0, "angle_from_the_leaving_atom": 90}]}, {"point": "saddle 1", "what": "Between the two ends of its descents, Sn6–O5 breaks.", "unstable_mode_per_cm": "58i", "that_mode_mostly_changes": ["O5–Sn6"], "free_energy_at_25_C_kJ_per_mol": {"ωB97M-V": -131.1, "PBE0-D3(BJ)": -109.4, "r²SCAN-D4": -136.4, "LC-ωPBE-D3(BJ)": -122.4, "ωB97M-V in C-PCM": -156.5}, "energy_without_thermal_terms_by_ωB97M-V_kJ_per_mol": -221.4, "centre": "Sn6", "centre's_charge": 2.0, "centre's_neighbours": [{"atoms": "Sn6–O5", "group": "OH(Sn), which leaves", "length_ang": 3.163, "bond_order": 0.05, "charge": -0.91, "hydrogen_bonds_accepted": 1}, {"atoms": "Sn6–O7", "group": "OH", "length_ang": 2.004, "bond_order": 0.65, "charge": -0.95, "hydrogen_bonds_accepted": 0, "angle_from_the_leaving_atom": 169}, {"atoms": "Sn6–O8", "group": "OH", "length_ang": 1.997, "bond_order": 0.66, "charge": -0.97, "hydrogen_bonds_accepted": 0, "angle_from_the_leaving_atom": 58}, {"atoms": "Sn6–F9", "group": "F", "length_ang": 2.045, "bond_order": 0.43, "charge": -0.7, "hydrogen_bonds_accepted": 0, "angle_from_the_leaving_atom": 94}, {"atoms": "Sn6–O10", "group": "OH", "length_ang": 2.031, "bond_order": 0.57, "charge": -0.88, "hydrogen_bonds_accepted": 1, "angle_from_the_leaving_atom": 75}, {"atoms": "Sn6–O12", "group": "OH", "length_ang": 2.07, "bond_order": 0.5, "charge": -0.89, "hydrogen_bonds_accepted": 1, "angle_from_the_leaving_atom": 83}]}, {"point": "the products' complex", "molecules": "SnH₇O₅F + SnH₅O₅⁻", "free_energy_at_25_C_kJ_per_mol": {"ωB97M-V": -134.8, "PBE0-D3(BJ)": -114.6, "r²SCAN-D4": -141.6, "LC-ωPBE-D3(BJ)": -126.6, "ωB97M-V in C-PCM": -153.3}, "energy_without_thermal_terms_by_ωB97M-V_kJ_per_mol": -225.9, "centre": "Sn6", "centre's_charge": 1.98, "centre's_neighbours": [{"atoms": "Sn6–O5", "group": "OH(Sn), which leaves", "length_ang": 6.544, "bond_order": 0, "charge": -0.95, "hydrogen_bonds_accepted": 0}, {"atoms": "Sn6–O7", "group": "OH₂", "length_ang": 2.221, "bond_order": 0.31, "charge": -0.74, "hydrogen_bonds_accepted": 0}, {"atoms": "Sn6–O8", "group": "OH", "length_ang": 2.026, "bond_order": 0.59, "charge": -0.97, "hydrogen_bonds_accepted": 0}, {"atoms": "Sn6–F9", "group": "F", "length_ang": 2.03, "bond_order": 0.44, "charge": -0.7, "hydrogen_bonds_accepted": 0}, {"atoms": "Sn6–O10", "group": "OH", "length_ang": 2.029, "bond_order": 0.59, "charge": -0.98, "hydrogen_bonds_accepted": 0}, {"atoms": "Sn6–O12", "group": "OH₂", "length_ang": 2.218, "bond_order": 0.33, "charge": -0.74, "hydrogen_bonds_accepted": 0}, {"atoms": "Sn6–O13", "group": "OH", "length_ang": 2.011, "bond_order": 0.63, "charge": -0.97, "hydrogen_bonds_accepted": 0}]}], "barrier": {"at_25_C_kJ_per_mol": {"ωB97M-V": 47.5, "PBE0-D3(BJ)": 42.9, "r²SCAN-D4": 48.0, "LC-ωPBE-D3(BJ)": 47.3, "ωB97M-V in C-PCM": 46.7}, "range_over_the_methods_kJ_per_mol": 5.1, "that_range_as_percent_of_ωB97M-V's_barrier": 11, "by_ωB97M-V_it_runs": "from the reactants' complex to saddle 1", "its_parts_by_ωB97M-V_kJ_per_mol": {"energy_in_a_vacuum": 37.6, "the_continuum": 8.4, "zero_point_energy": -0.1, "thermal_enthalpy": -2.1, "minus_T_times_entropy": 3.8}, "the_same_rise_by_the_structures'_B3LYP-D4_kJ_per_mol": 45.9}, "rates": [{"celsius": 25, "barrier_by_ωB97M-V_kJ_per_mol": 47.5, "log10_of_the_rate_per_second_with_1_mol_per_L_of_etchant": {"ωB97M-V": 4.5, "PBE0-D3(BJ)": 5.3, "r²SCAN-D4": 4.4, "LC-ωPBE-D3(BJ)": 4.5, "ωB97M-V in C-PCM": 4.6}}, {"celsius": 80, "barrier_by_ωB97M-V_kJ_per_mol": 48.4, "log10_of_the_rate_per_second_with_1_mol_per_L_of_etchant": {"ωB97M-V": 5.7, "PBE0-D3(BJ)": 6.4, "r²SCAN-D4": 5.6, "LC-ωPBE-D3(BJ)": 5.7, "ωB97M-V in C-PCM": 5.9}}], "net_reaction": {"about": "That bond's reaction with the neutral reagent, between separate molecules in the continuum with no explicit water, each at 1 mol/L but for water, which is pure. Against eight measured equilibria, ωB97M-V's net reactions are 28 kJ/mol (109%) too favourable for the four in which HF replaces a borate's OH, and 6 (47%) off on average for the rest.", "smiles": "O + [OH][Sn]([OH])([OH])[O][Sn]([OH])([OH])[F] >> [OH][Sn]([OH])([OH])[F] + [OH][Sn]([OH])([OH])[OH]", "free_energy_at_25_C_kJ_per_mol": {"ωB97M-V": -7.9, "PBE0-D3(BJ)": -6.8, "r²SCAN-D4": -6.5, "LC-ωPBE-D3(BJ)": -7.5, "CCSD(T)": -3.4, "ωB97M-V in C-PCM": -5.7}, "energy_without_thermal_terms_by_ωB97M-V_kJ_per_mol": 19.7}, "starts_in_the_search": 12435, "series": ["M(OH)₂F–OM(OH)₃, in which what changes is the element M", "Sn(OH)₂F–OSn(OH)₃ with each etchant"], "structures_ang": {"the separate cluster": ["O -0.708 2.551 1.496", "Sn 0.516 1.326 0.551", "O 2.090 2.367 -0.033", "O 0.858 -0.186 1.799", "O -0.402 0.440 -0.965", "Sn -0.742 -1.487 -1.156", "O -0.110 -2.466 0.432", "O -2.524 -1.957 -1.842", "F 0.331 -2.078 -2.684", "H -0.805 3.397 1.025", "H 2.650 1.856 -0.644", "H 1.758 -0.177 2.167", "H 0.307 -1.806 1.039", "H -3.220 -1.780 -1.185"], "the reactants' complex": ["O 1.062 0.017 -1.761", "Sn -0.027 -1.606 -1.076", "O 1.341 -2.852 -1.947", "O -1.422 -1.515 -2.558", "O -1.082 -0.123 0.082", "Sn -0.632 1.578 1.284", "O 0.800 0.401 2.170", "O -0.039 3.172 2.395", "F -2.026 0.906 2.591", "O 0.913 2.014 -0.239", "O 1.297 -1.640 0.736", "O -1.964 2.695 0.229", "O -1.137 -3.052 -0.166", "H 1.968 -0.239 -1.993", "H 1.103 -3.776 -1.775", "H -1.183 -0.830 -3.200", "H 1.580 0.920 2.422", "H -0.567 3.956 2.177", "H 0.685 2.791 -0.776", "H 1.026 1.217 -0.901", "H -1.989 -0.426 0.248", "H 2.239 -1.679 0.505", "H -2.362 2.165 -0.479", "H -0.748 -3.282 0.691", "H 1.167 -0.814 1.339"], "saddle 1": ["O 2.146 -2.462 -1.098", "Sn 1.246 -1.491 0.455", "O 2.921 -1.085 1.550", "O 0.720 -3.151 1.511", "O -0.026 -0.309 1.524", "Sn -1.868 1.789 0.037", "O -3.297 2.828 -0.908", "O -2.616 0.429 1.293", "F -1.751 3.182 1.530", "O 0.029 2.333 -0.442", "O -0.539 -1.716 -0.825", "O -1.769 0.400 -1.494", "O 1.676 0.367 -0.738", "H 3.073 -2.639 -0.876", "H 3.393 -0.324 1.177", "H 1.124 -3.940 1.118", "H -3.526 3.628 -0.408", "H -1.813 -0.072 1.566", "H -0.355 -2.228 -1.630", "H 0.364 2.993 0.187", "H 0.460 0.194 2.195", "H -1.025 -0.851 -1.122", "H -1.356 0.776 -2.288", "H 1.025 1.143 -0.623", "H 1.762 0.206 -1.691"], "the products' complex": ["O 1.409 -1.553 -0.184", "Sn 0.970 -0.636 -1.986", "O 0.325 0.225 -3.731", "O -0.885 -1.376 -1.678", "O 2.494 -1.652 -2.827", "Sn -1.359 0.583 1.968", "O 0.522 1.538 1.270", "O -0.503 0.639 3.803", "F -2.881 -0.607 2.591", "O -2.245 2.361 2.377", "O 1.428 1.142 -1.104", "O -0.278 -1.332 1.678", "O -1.970 0.585 0.052", "H 2.306 -1.355 0.126", "H 1.063 0.625 -4.217", "H -1.436 -1.237 -2.465", "H 1.273 1.418 1.874", "H -0.043 -0.196 3.979", "H 0.421 -1.397 0.910", "H -2.760 2.665 1.614", "H 2.548 -1.448 -3.775", "H 1.232 1.890 -1.692", "H -0.882 -2.085 1.569", "H -1.613 -0.166 -0.471", "H 0.864 1.369 0.322"]}, "run_times": ["search by a learned potential (OrbMol-v2) plus a model of solvation (25 atoms): 489 s on 32 vCPUs (AMD EPYC).", "convergence of saddles, with the descents to their ends, by B3LYP-D4 in C-PCM water, in PySCF, 2 runs (25 atoms): 478 to 727 s each on 16 vCPUs (AMD EPYC).", "relaxation of the lowest candidates by B3LYP-D4 in C-PCM water, in PySCF, 3 runs (25 atoms): 362 to 610 s each on 16 vCPUs (AMD EPYC, Intel Xeon).", "search by a learned potential (OrbMol-v2) plus a model of solvation, 5 runs (11 to 25 atoms): 125 to 752 s each on 16 vCPUs (AMD EPYC).", "vibrations by B3LYP-D4 in C-PCM water, in PySCF, 3 runs (25 atoms): 555 to 947 s each on 32 vCPUs (AMD EPYC, Intel Xeon).", "def2-TZVPD single points in PySCF, in four functionals in SMD water, and in ωB97M-V also in C-PCM and a vacuum, 5 runs (25 atoms): 558 to 945 s each on 8 vCPUs (AMD EPYC, Intel Xeon).", "relaxation of the lowest candidates by B3LYP-D4 in C-PCM water, in PySCF (14 atoms): 300 s on 8 vCPUs (AMD EPYC).", "vibrations by B3LYP-D4 in C-PCM water, in PySCF (14 atoms): 251 s on 16 vCPUs (AMD EPYC).", "relaxation of the lowest candidates by B3LYP-D4 in C-PCM water, in PySCF, 4 runs (3 to 11 atoms): 17 to 130 s each on 4 vCPUs (AMD EPYC).", "vibrations by B3LYP-D4 in C-PCM water, in PySCF, 4 runs (3 to 11 atoms): 7 to 149 s each on 4 vCPUs (AMD EPYC, Intel Xeon).", "search by a learned potential (OrbMol-v2) plus a model of solvation, 3 runs (3 to 9 atoms): 10 to 213 s each on 4 vCPUs (AMD EPYC).", "def2-TZVPD single points in PySCF, in four functionals in SMD water, and in ωB97M-V also in C-PCM and a vacuum, 5 runs (3 to 14 atoms): 18 to 237 s each on 4 vCPUs (AMD EPYC)."]}